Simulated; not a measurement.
{"formula": "MnScO3", "space_group": "P2_1/c", "property": "lattice thermal conductivity", "of": {"temperature_K": 300}, "method": {"name": "the phonons' Boltzmann equation with three-phonon, four-phonon and isotope scattering but none by spins, and wave-like tunnelling between branches, on forces from r²SCAN+U", "program": "The DFT code, phono3py 4.13 and FourPhonon 1.3, with our own scripts for the force constants", "known_error": "In our test of r²SCAN near 300 K on 7 crystals with such strongly damped phonons, it was typically a factor of 1.4 from the measured value, and mostly too low. None of those was a metal or a magnet, or held hydrogen."}, "notes": ["The crystal is taken as perfectly ordered, and any mixing of its elements on one kind of site, as in a solid solution, would usually lower the conductivity, and greatly if their masses differ widely.", "The conductivity is a mean over directions, for the perfect lattice as it is at 0 K, whether or not that survives to this temperature.", "The force constants were fitted to the forces in 70 randomly displaced supercells, with Born charges found by perturbation theory with PBEsol+U, on the crystal as relaxed in that, with a U of 3.9 eV on Mn.", "The forces are those of the ferromagnetic state that was calculated, at 0 K. Heat that the spins carry is left out, and so is their scattering of phonons. That scattering would lower the lattice's part, above all where the spins are disordered. In our test at 300 K, MnF₂, MnO and MnTe, and NiO and Fe₂O₃ with a U, came out at 0.7 to 1.4 times their measured conductivities, but Cr₂O₃ at 3.4 times.", "The strongest bonds set the cubic forces' share, which says little of a loosely held atom.", "The carriers' medians are weighted by the heat that each mode carries, and that of the free path needn't be the product of the other two. These medians follow whichever modes still carry the heat, so more scattering can raise them.", "Branches are counted from the lowest at each wavevector.", "The phonons' mesh has 315 wavevectors, and a listed mode's share of the heat is that of all its equivalent wavevectors together. The modes nearest Γ also stand for the longer waves that the mesh misses, so their shares, and those of the lowest frequencies, depend on the mesh. The four-phonon rates are sampled at random, so the lifetime and share of a mode that is scattered mostly that way can be far off.", "Tunnelling between branches is in the conductivity, and is left out of the shares of the heat and of the medians.", "An element's sites are numbered in the order in which the structure lists them.", "The heat capacity and the diffusivity too are the vibrations' alone.", "Wavevectors q are in the reciprocal axes of the conventional cell.", "The remaining notes are on the crystal's structure and ground state.", "A real form can lie above another if it is made at high pressure or temperature. DFT can also misrank two forms, as r²SCAN puts rutile above anatase, and hcp Co above bcc.", "In our tests on oxides, the gap in r²SCAN with a U missed measured ones by 0.5 eV on average, and was about as often too wide as too narrow.", "r²SCAN+U can choose the wrong magnetic order, or give one to a crystal that really has none."], "caution": "Some of these results are doubtful; see the notes after them.", "values": {"conductivity_W_per_m_K": 2.9, "conductivity_by_axis_W_per_m_K": {"a": 3.0, "b": 3.0, "c": 2.8}, "principal_conductivities_W_per_m_K": [2.4, 3.0, 3.1], "isotopically_pure_conductivity_W_per_m_K": 2.9, "conductivity_in_100_nm_grains_W_per_m_K": 2.7, "conductivity_by_axis_within_one_100_nm_grain_W_per_m_K": {"a": 2.8, "b": 2.9, "c": 2.6}, "frequency_below_which_heat_is_carried_in_100_nm_grains_cm-1": {"50%": 136, "90%": 419}, "percent_of_heat_by_the_lowest_three_branches_in_100_nm_grains": 44, "lattice_thermal_diffusivity_mm2_per_s": 0.95, "isochoric_heat_capacity_MJ_per_m3_K": 3.0, "heat_carriers": {"median_free_path_nm": 2.3, "median_speed_km_per_s": 2.8, "median_lifetime_ps": 0.91, "percent_of_heat_capacity_that_carries_half_the_heat": 2.7}, "frequency_below_which_heat_is_carried_cm-1": {"50%": 109, "90%": 398}, "percent_of_heat_by_frequency_cm-1": {"0 to 100": 48, "100 to 200": 18, "200 to 300": 14, "300 to 400": 10, "400 to 500": 3, "500 to 600": 4, "over 600": 2}, "percent_of_heat_by_branch": {"1": 15, "2": 23, "3": 11, "4": 3, "5": 2, "6": 2, "7 to 60": 45}, "modes_that_carry_the_most_heat": [{"branch": 2, "at": "q = (0, 1/7, 0)", "equivalent_wavevectors": 2, "frequency_cm-1": 40, "speed_km_per_s": 4.4, "lifetime_ps": 12, "percent_of_heat": 2.9}, {"branch": 2, "at": "q = (1/9, 0, −1/5)", "equivalent_wavevectors": 2, "frequency_cm-1": 32, "speed_km_per_s": 3.9, "lifetime_ps": 15, "percent_of_heat": 2.6}, {"branch": 1, "at": "q = (1/9, 1/7, −1/5)", "equivalent_wavevectors": 4, "frequency_cm-1": 49, "speed_km_per_s": 3.9, "lifetime_ps": 7.8, "percent_of_heat": 2.4}, {"branch": 1, "at": "q = (1/9, 0, 0)", "equivalent_wavevectors": 2, "frequency_cm-1": 31, "speed_km_per_s": 3.9, "lifetime_ps": 12, "percent_of_heat": 2.1}, {"branch": 2, "at": "q = (0, 0, 1/5)", "equivalent_wavevectors": 2, "frequency_cm-1": 38, "speed_km_per_s": 4.3, "lifetime_ps": 9.9, "percent_of_heat": 2.0}, {"branch": 3, "at": "q = (0, 0, 1/5)", "equivalent_wavevectors": 2, "frequency_cm-1": 50, "speed_km_per_s": 6.4, "lifetime_ps": 4.5, "percent_of_heat": 2.0}, {"branch": 3, "at": "q = (0, 1/7, 1/5)", "equivalent_wavevectors": 4, "frequency_cm-1": 93, "speed_km_per_s": 7.0, "lifetime_ps": 1.9, "percent_of_heat": 1.9}, {"branch": 2, "at": "q = (1/9, 1/7, −1/5)", "equivalent_wavevectors": 4, "frequency_cm-1": 56, "speed_km_per_s": 4.1, "lifetime_ps": 4.6, "percent_of_heat": 1.6}], "heat_capacity_weighted_anharmonic_linewidth_percent_of_frequency": 4.1, "cubic_forces_at_classical_thermal_displacements_percent_of_harmonic": 15, "four_phonon_percent_of_heat_carrying_phonons_scattering": 18, "tunnelling_percent_of_conductivity": 32}, "structure": {"cell": {"a": 5.058, "b": 5.372, "c": 8.958, "beta": 120.02}, "sites": [["Mn", "2a", 0, 0, 0], ["Mn", "2d", 0.5, 0, 0.5], ["Sc", "4e", 0.205, 0.0726, 0.73], ["O", "4e", 0.1299, 0.1879, 0.4485], ["O", "4e", 0.197, 0.6804, 0.4016], ["O", "4e", 0.4239, 0.0758, 0.2732]], "relaxed_in": "r²SCAN+U (U = 1.7 eV on Mn)", "starting_structure": "a calculated one from the Materials Project"}, "ground_state": {"method": "r²SCAN+U", "program": "dft", "energy_above_hull_meV_per_atom": 51, "magnetic_order": "ferromagnetic", "kind_of_order_is_decided_in_this_method": false}, "notes_on_the_results": {"notes": ["The direction of the lowest principal value lies 20° from the normal to a and b.", "The conductivity would be 25% higher without four-phonon scattering, and unchanged in the relaxation-time approximation.", "Our own correction for the longest sound waves, which phono3py's mesh samples poorly, gives 8% of the conductivity.", "The grains' walls are taken to scatter every phonon. The conductivity in grains includes 0.90 W/(m K) of tunnelling, which was calculated again with the walls' scattering added to the modes' widths. The values by axis within one grain include tunnelling.", "Tunnelling isn't calculated again for the mean values without four-phonon scattering and with one isotope of each element, but is held at 0.90 W/(m K).", "By the fitted force constants, the lowest optical mode at Γ is 100 cm⁻¹, with 53% of its kinetic energy on O (40% on O1 and 11% on O2), 29% on Mn (25% on Mn1) and 18% on Sc; and the lowest mode of the waves that double the cell, at q = (1/2, 0, 0), is 31 cm⁻¹, with 46% of its kinetic energy on O (35% on O1), 34% on Sc and 20% on Mn (20% on Mn1). Under 40 cm⁻¹ the fit can be off by tens of cm⁻¹, and can hide a weak instability. A mode can be low because its atoms are heavy, so these shares needn't show which atom is held most loosely. But a separate calculation by frozen waves gave 19 cm⁻¹ for the lowest mode of the waves that double the cell. So at least one of the two calculations is off there, and the conductivity may be too.", "At 300 K its phonons are strongly damped. Heat then also shifts their frequencies, which is left out, and can change the value by a third or more.", "In its harmonic spectrum, by frozen waves, a mode at Γ or on the zone's boundary is too soft, beside the calculation's noise, to be sure of its frequency or that it's real.", "The remaining notes are on the crystal's structure and ground state.", "The crystal lies 51 meV per atom above another structure of this formula, one from the Materials Project in space group P6_3cm.", "The magnetic order is undecided, since the lowest states are too close to rank with confidence.", "The gap depends on the order: in r²SCAN+U and on the same k-points, another state, with opposed spins and no net moment, has a gap that is 0.35 eV wider."]}, "run_times": {"this_property": ["Drawing of randomly displaced supercells: 2 s on 4 vCPUs (AMD EPYC).", "r²SCAN+U single point, 74 runs (spin-polarised): from 34 s (60 atoms, 12 k-points) to 2.6 min (100 atoms, 18 k-points) on 16 vCPUs, summing to 85 min.", "PBEsol+U single point, 4 runs (20 atoms, spin-polarised): from 12 s (24 k-points, light settings) to 23 s (48 k-points) on 4 vCPUs (AMD EPYC), summing to 71 s.", "PBEsol+U single point (20 atoms, 200 k-points, spin-polarised): 19 s on 16 vCPUs (AMD EPYC).", "PBEsol+U search for the lowest filling of the orbitals, 2 runs (20 atoms, 12 k-points, spin-polarised, light settings): 8 to 15 s each on 4 vCPUs (AMD EPYC).", "PBEsol+U relaxation (20 atoms, 48 k-points, spin-polarised, 6 steps): 38 s on 16 vCPUs (AMD EPYC).", "PBEsol+U single point with band energies, 3 runs (20 atoms, 200 k-points, spin-polarised): from 15 s (bands at 15 k-points) to 28 s (bands at 203 k-points) on 16 vCPUs (AMD EPYC), summing to 59 s.", "PBEsol+U DFPT permittivity and Born charges with their ground state (20 atoms, 120 k-points, 480-point k-mesh for the field's response in a reduced basis, spin-polarised): 8.2 min on 16 vCPUs (AMD EPYC).", "phono3py and FourPhonon, phonon Boltzmann transport with three-phonon scattering and randomly sampled four-phonon processes, after a fit of force constants to given forces (20 atoms, 315 three-phonon q-points): 4.8 min on 16 vCPUs (Intel Xeon).", "Together these used 27 vCPU-hours."]}}